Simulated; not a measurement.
{"formula": "Au5ZnIn", "space_group": "Cmcm", "property": "band gap", "method": {"name": "HSE06, without phonons or spin–orbit coupling", "program": "dft", "known_error": "In our tests HSE06 closed several narrow gaps, of up to 0.3 eV, and an optical one of 0.75 eV. A zero can also be false where the real crystal has a lower symmetry."}, "values": {"band_gap_eV": 0.0, "band_gap_with_spin_orbit_eV": null}, "structure": {"cell": {"a": 7.346, "b": 6.535, "c": 10.578}, "sites": [["Au", "4c", 0, 0.073, 0.25], ["Au", "16h", 0.1972, 0.3665, 0.106], ["Zn", "4a", 0, 0, 0], ["In", "4c", 0, 0.6564, 0.25]], "relaxed_in": "r²SCAN", "starting_structure": "a calculated one from the Alexandria database"}, "ground_state": {"method": "r²SCAN", "program": "dft", "energy_above_hull_meV_per_atom": 23, "band_gap_eV": 0.0, "band_gap_with_spin_orbit_eV": 0.0, "magnetic_order": "none"}, "notes_on_the_results": {"notes": ["HSE06 with spin–orbit coupling wasn't run, since so plain a metal would have no gap with it either."]}, "run_times": {"this_property": ["HSE06 single point with band energies (14 atoms, 64 k-points, bands at 7 k-points): 43 s on 16 vCPUs (AMD EPYC)."]}}